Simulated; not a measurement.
{"material": "amorphous Si₀.₇Zn₀.₃O₁.₇ on 3C-SiC", "family": "amorphous insulators on silicon, germanium and other cubic channels", "design": {"channel": "3C-SiC", "host": "Si", "guest": "Zn", "share": 0.3, "nitrogen": 0}, "what": "one cell of amorphous Si₀.₇Zn₀.₃O₁.₇", "formula": "Zn13O75Si31", "method": "Quenched from the melt with the learned potential PET-MAD, which also gave the vibrations, and relaxed with its cell in r²SCAN (our DFT code). The gap with vibrations is from one snapshot, so its difference from the gap at rest is noisy. A gap is at Γ. It passes over one filled level for every 20 anions, and up to as many empty ones that are spread over fewer than ten atoms. The optical permittivity is from r²SCAN in VASP.", "check_against_measurements": {"summary": "This method failed its check, against internal photoemission from one group on 12 channels and photoemission from seven groups on silicon. Between channels, a change in the insulator's conduction edge over the channel's valence edge was 0.68 eV off (root mean square), where 0.5 was allowed and predicting no change gives 0.70. A change of insulator was 0.69 eV off for electrons, against 0.64, and 0.87 for holes, against 0.92. Without silica, both were about twice as far off as predicting no change. Against internal photoemission, the conduction edges of insulators other than silica lay 0.5 eV too low on silicon, on average, and 0.5 eV too high on germanium. Barriers for holes were 0.7 eV too high on average, and Al₂O₃'s and HfO₂'s on silicon 0.9 to 2.3 eV too high. Nine of the alloy channels weren't compared, SiGe among them. The channel's gap, which the barrier for electrons subtracts, is unchecked, as are the density, the permittivity and the bonds.", "properties": {}}, "caveats": ["By our own rule, a cell is partly crystallised if its cations' strongest Bragg peak is over half a perfect crystal's. Glassy ones have 0.15 to 0.4 of it, and some lie between.", "The hybrid's gaps of these glasses can miss those of real films by about 2 eV either way. Silica's is 9.9 eV against a measured 8.9 (Afanas'ev and Stesmans, 2000)."], "quench_ps": 14.4, "partly_crystallised": false, "density_g_cm3": 2.76, "optical_permittivity_zz": 2.317, "gap_ev": {"r2scan": 3.859, "hse06": 5.077, "dielectric_dependent_pbe0": 7.698, "dielectric_dependent_pbe0_with_vibrations": 7.385}, "cations": {"Si": {"anions_around": 4.0, "median_bond_angstrom": 1.622}, "Zn": {"anions_around": 3.692, "median_bond_angstrom": 1.954}}, "largest_force_left_ev_angstrom": 0.052, "structure_from_learned_potential": {"lattice_angstrom": [[12.049, 0.0, 0.0], [0.0, 12.049, 0.0], [0.0, 0.0, 12.049]], "sites_fractional": [["O", 0.493, 0.0489, 0.4822], ["Si", 0.9967, 0.2643, 0.3214], ["Zn", 0.8281, 0.9133, 0.5143], ["Si", 0.0196, 0.2374, 0.7027], ["Zn", 0.8919, 0.1418, 0.5016], ["O", 0.04, 0.6387, 0.0322], ["O", 0.0103, 0.5614, 0.2319], ["O", 0.8134, 0.8681, 0.9372], ["O", 0.3091, 0.1654, 0.4392], ["Si", 0.6604, 0.7836, 0.6362], ["O", 0.4862, 0.1718, 0.302], ["Si", 0.8035, 0.7803, 0.1844], ["O", 0.9889, 0.3932, 0.3853], ["O", 0.3832, 0.4086, 0.2167], ["Zn", 0.1884, 0.8753, 0.0438], ["Si", 0.5435, 0.5541, 0.6894], ["O", 0.8743, 0.0697, 0.0204], ["Si", 0.8266, 0.3472, 0.7793], ["O", 0.3356, 0.3655, 0.6329], ["Si", 0.0506, 0.0177, 0.6347], ["O", 0.131, 0.3076, 0.6804], ["O", 0.8455, 0.6758, 0.1141], ["O", 0.19, 0.8293, 0.4922], ["O", 0.706, 0.6698, 0.9247], ["O", 0.7103, 0.0107, 0.4467], ["O", 0.4753, 0.732, 0.2199], ["Zn", 0.3908, 0.2571, 0.1989], ["O", 0.0835, 0.8946, 0.6735], ["Zn", 0.1962, 0.5999, 0.0669], ["O", 0.2936, 0.1713, 0.726], ["O", 0.1851, 0.438, 0.3008], ["O", 0.4244, 0.5793, 0.7466], ["Si", 0.3996, 0.6271, 0.8699], ["O", 0.8356, 0.4322, 0.8874], ["O", 0.0843, 0.829, 0.2953], ["O", 0.0906, 0.5092, 0.8238], ["O", 0.1009, 0.202, 0.3807], ["O", 0.3056, 0.821, 0.3116], ["Si", 0.5845, 0.7594, 0.2929], ["Zn", 0.6166, 0.1764, 0.8393], ["O", 0.8861, 0.472, 0.0871], ["O", 0.2621, 0.7744, 0.6927], ["Zn", 0.942, 0.5441, 0.7962], ["Si", 0.006, 0.6538, 0.5099], ["Si", 0.9477, 0.5871, 0.1142], ["O", 0.1704, 0.4426, 0.025], ["Si", 0.784, 0.7601, 0.862], ["Si", 0.3563, 0.0898, 0.8158], ["Zn", 0.5676, 0.1084, 0.1633], ["O", 0.6592, 0.1231, 0.9817], ["O", 0.316, 0.6047, 0.2932], ["O", 0.0896, 0.5861, 0.4291], ["O", 0.2771, 0.9815, 0.1041], ["Si", 0.428, 0.3864, 0.5388], ["O", 0.5006, 0.5922, 0.9523], ["O", 0.1362, 0.0666, 0.5439], ["Si", 0.7947, 0.4089, 0.014], ["Si", 0.1875, 0.1117, 0.4281], ["O", 0.8932, 0.5795, 0.5088], ["O", 0.9489, 0.2596, 0.5875], ["O", 0.292, 0.1196, 0.931], ["O", 0.9027, 0.6999, 0.8304], ["Si", 0.7669, 0.1474, 0.0526], ["Si", 0.9625, 0.8369, 0.3501], ["O", 0.1967, 0.0032, 0.351], ["Si", 0.3102, 0.1025, 0.0632], ["Si", 0.2597, 0.2997, 0.7201], ["O", 0.5941, 0.6669, 0.6348], ["O", 0.078, 0.6811, 0.6205], ["O", 0.3661, 0.4476, 0.4363], ["O", 0.0486, 0.109, 0.7319], ["O", 0.863, 0.7557, 0.3049], ["O", 0.6361, 0.6574, 0.36], ["Zn", 0.7649, 0.6541, 0.4417], ["O", 0.6734, 0.798, 0.1964], ["Si", 0.1961, 0.8709, 0.364], ["Si", 0.2903, 0.8322, 0.8124], ["O", 0.8564, 0.8975, 0.1465], ["O", 0.4849, 0.2712, 0.4993], ["O", 0.9132, 0.9585, 0.368], ["O", 0.7185, 0.2744, 0.7705], ["O", 0.625, 0.5161, 0.7917], ["Si", 0.1939, 0.4665, 0.8922], ["O", 0.485, 0.109, 0.8056], ["Si", 0.6277, 0.5602, 0.9211], ["Si", 0.0684, 0.4948, 0.3329], ["O", 0.2684, 0.727, 0.1188], ["Si", 0.3201, 0.472, 0.3121], ["O", 0.2637, 0.3648, 0.8385], ["Si", 0.5875, 0.955, 0.4714], ["O", 0.7639, 0.7746, 0.5503], ["O", 0.3226, 0.9595, 0.7912], ["O", 0.5605, 0.8688, 0.3707], ["O", 0.7128, 0.807, 0.7576], ["Si", 0.1553, 0.7945, 0.6171], ["O", 0.9228, 0.0154, 0.5888], ["O", 0.3932, 0.761, 0.8642], ["Si", 0.896, 0.9363, 0.0215], ["O", 0.7962, 0.2801, 0.0477], ["O", 0.9744, 0.78, 0.4725], ["O", 0.9405, 0.2758, 0.8022], ["O", 0.526, 0.4635, 0.5927], ["Zn", 0.7995, 0.0569, 0.3058], ["O", 0.2821, 0.5738, 0.9112], ["O", 0.8582, 0.4444, 0.6878], ["Si", 0.3426, 0.7206, 0.2313], ["O", 0.7244, 0.1127, 0.1802], ["O", 0.1857, 0.8101, 0.8945], ["Si", 0.4452, 0.1629, 0.4289], ["O", 0.5887, 0.8882, 0.5905], ["O", 0.247, 0.2013, 0.1335], ["O", 0.8831, 0.1983, 0.3568], ["Zn", 0.0339, 0.7556, 0.9112], ["O", 0.6724, 0.4682, 0.0105], ["Zn", 0.9194, 0.4159, 0.5434], ["Zn", 0.1432, 0.3155, 0.1158], ["O", 0.4392, 0.1378, 0.0885], ["O", 0.0122, 0.289, 0.1946], ["O", 0.0204, 0.894, 0.0027]]}, "structure_after_r2scan": {"lattice_angstrom": [[11.934, -0.245, -0.201], [-0.245, 11.815, 0.416], [-0.201, 0.416, 12.483]], "sites_fractional": [["O", 0.5009, 0.052, 0.4743], ["Si", 0.9975, 0.265, 0.3314], ["Zn", 0.8435, 0.9041, 0.5008], ["Si", 0.0009, 0.2295, 0.6965], ["Zn", 0.8438, 0.1429, 0.5052], ["O", 0.037, 0.6441, 0.0385], ["O", 0.0069, 0.5581, 0.2324], ["O", 0.8207, 0.8695, 0.9263], ["O", 0.3167, 0.1699, 0.4265], ["Si", 0.6668, 0.7819, 0.6302], ["O", 0.5023, 0.2008, 0.3125], ["Si", 0.8046, 0.7611, 0.1792], ["O", 0.9888, 0.3907, 0.389], ["O", 0.3792, 0.4198, 0.2297], ["Zn", 0.1935, 0.8777, 0.0438], ["Si", 0.5395, 0.55, 0.6976], ["O", 0.8735, 0.0622, 0.024], ["Si", 0.8282, 0.3467, 0.7809], ["O", 0.3249, 0.3571, 0.6351], ["Si", 0.0553, 0.0172, 0.6223], ["O", 0.1111, 0.3114, 0.6732], ["O", 0.8319, 0.652, 0.1168], ["O", 0.1916, 0.8214, 0.4972], ["O", 0.7148, 0.6678, 0.9136], ["O", 0.7246, 0.0317, 0.456], ["O", 0.4714, 0.7655, 0.2222], ["Zn", 0.3917, 0.2718, 0.1984], ["O", 0.0764, 0.8871, 0.6637], ["Zn", 0.1971, 0.6021, 0.0631], ["O", 0.2618, 0.1728, 0.7487], ["O", 0.1857, 0.4487, 0.3114], ["O", 0.4233, 0.5772, 0.7527], ["Si", 0.4066, 0.6258, 0.8696], ["O", 0.8444, 0.4235, 0.8864], ["O", 0.0839, 0.8261, 0.2977], ["O", 0.0911, 0.5338, 0.8304], ["O", 0.1008, 0.2032, 0.3957], ["O", 0.3016, 0.8284, 0.3179], ["Si", 0.5876, 0.7776, 0.2905], ["Zn", 0.6138, 0.1745, 0.8336], ["O", 0.8965, 0.4575, 0.0819], ["O", 0.2525, 0.7728, 0.7043], ["Zn", 0.9442, 0.5565, 0.7842], ["Si", 0.0021, 0.6489, 0.5047], ["Si", 0.9455, 0.5792, 0.1149], ["O", 0.1653, 0.4411, 0.0219], ["Si", 0.7916, 0.7653, 0.8512], ["Si", 0.3505, 0.0952, 0.8203], ["Zn", 0.569, 0.1157, 0.2014], ["O", 0.659, 0.1037, 0.9656], ["O", 0.3321, 0.6145, 0.3094], ["O", 0.085, 0.5905, 0.4271], ["O", 0.2776, 0.9833, 0.1156], ["Si", 0.4231, 0.3812, 0.55], ["O", 0.5099, 0.5873, 0.9494], ["O", 0.1631, 0.0679, 0.5568], ["Si", 0.802, 0.398, 0.0084], ["Si", 0.1923, 0.113, 0.4353], ["O", 0.8861, 0.5713, 0.501], ["O", 0.9178, 0.2542, 0.5892], ["O", 0.3169, 0.1148, 0.9417], ["O", 0.9095, 0.7094, 0.8227], ["Si", 0.7596, 0.1302, 0.0447], ["Si", 0.958, 0.8272, 0.3384], ["O", 0.1864, 0.005, 0.3633], ["Si", 0.3197, 0.1066, 0.0712], ["Si", 0.2392, 0.304, 0.7235], ["O", 0.5934, 0.6651, 0.6394], ["O", 0.0701, 0.6711, 0.6166], ["O", 0.3674, 0.4433, 0.4438], ["O", 0.0327, 0.0982, 0.7176], ["O", 0.8649, 0.7328, 0.2982], ["O", 0.6217, 0.6726, 0.3702], ["Zn", 0.7563, 0.6529, 0.4424], ["O", 0.6784, 0.7934, 0.1939], ["Si", 0.1933, 0.8696, 0.3711], ["Si", 0.2902, 0.83, 0.8169], ["O", 0.8745, 0.8715, 0.1329], ["O", 0.4859, 0.2704, 0.5149], ["O", 0.899, 0.9439, 0.3464], ["O", 0.7135, 0.2797, 0.7647], ["O", 0.6243, 0.5088, 0.7967], ["Si", 0.19, 0.4724, 0.8941], ["O", 0.4734, 0.131, 0.7867], ["Si", 0.6344, 0.5546, 0.9177], ["Si", 0.0674, 0.4981, 0.3369], ["O", 0.2623, 0.7284, 0.1309], ["Si", 0.3225, 0.4783, 0.3228], ["O", 0.2454, 0.3733, 0.8321], ["Si", 0.6003, 0.966, 0.4645], ["O", 0.7685, 0.768, 0.5497], ["O", 0.3173, 0.9629, 0.7966], ["O", 0.5877, 0.8972, 0.3544], ["O", 0.7216, 0.8137, 0.7452], ["Si", 0.1506, 0.789, 0.6188], ["O", 0.9401, 0.0178, 0.5515], ["O", 0.4015, 0.7623, 0.8591], ["Si", 0.9039, 0.9308, 0.0142], ["O", 0.7934, 0.2658, 0.0438], ["O", 0.9699, 0.7777, 0.4643], ["O", 0.9345, 0.2624, 0.7986], ["O", 0.5192, 0.4603, 0.6076], ["Zn", 0.8156, 0.0671, 0.2909], ["O", 0.2901, 0.5723, 0.9179], ["O", 0.8656, 0.4492, 0.6911], ["Si", 0.3402, 0.7339, 0.2399], ["O", 0.7195, 0.0941, 0.1708], ["O", 0.1951, 0.8021, 0.9057], ["Si", 0.4534, 0.1738, 0.4311], ["O", 0.5944, 0.884, 0.5744], ["O", 0.2526, 0.2093, 0.1208], ["O", 0.8788, 0.1985, 0.3588], ["Zn", 0.0372, 0.7588, 0.9115], ["O", 0.6815, 0.4589, 0.0053], ["Zn", 0.9082, 0.413, 0.547], ["Zn", 0.1356, 0.3102, 0.1171], ["O", 0.4466, 0.1478, 0.1123], ["O", 0.0169, 0.2859, 0.2076], ["O", 0.0305, 0.9024, 0.9908]]}, "run_times": ["r²SCAN and HSE06 on the channel's crystal in our DFT code (8 atoms): 9 s on 16 vCPUs (AMD EPYC).", "melt, quench and vibrations of the glass with PET-MAD, 6 runs (119 atoms): 2,493 to 3,565 s each on 4 vCPUs (AMD EPYC).", "r²SCAN relaxation of the glass in our DFT code, 6 runs (119 atoms): 314 to 859 s each on 16 vCPUs (AMD EPYC).", "levels of the glass in our DFT code, once with HSE06 and twice with dielectric-dependent PBE0, 6 runs (119 atoms): 268 to 503 s each on 16 vCPUs (AMD EPYC, Intel Xeon).", "melt and quench of the insulator on the channel with PET-MAD, 10 runs (247 atoms): 660 to 1,842 s each on 16 vCPUs (AMD EPYC, Intel Xeon).", "r²SCAN relaxation of the stack in our DFT code, 10 runs (247 atoms): 121 to 263 s each on 16 vCPUs (AMD EPYC, Intel Xeon)."]}